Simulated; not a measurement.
{"formula": "C20H32CoN10O8", "space_group": "P-1", "property": "orbital make-up of the electronic states", "method": {"name": "r²SCAN+rVV10, with Löwdin's projections of the states", "program": "our DFT code", "known_error": "In our tests on 61 crystals, our DFT code and VASP agreed within 0.05 eV on a centre and 1 point on a share nine times in ten, but another choice of orbitals often changes a share by 10 to 60% of itself, and typically moves a centre by 0.1 eV, or by 0.3 for an early metal's d and 0.7 for a metal's p."}, "notes": ["Our DFT code projects the states on free atoms' orbitals, made orthogonal by Löwdin's method, and our own script averages over energy, so counts and shares are approximate.", "The remaining notes are on the crystal's structure and ground state.", "Without a U, the gap in r²SCAN+rVV10 of a compound with moments on an open d shell can be several times too narrow.", "r²SCAN+rVV10 can choose the wrong magnetic order, or give one to a crystal that really has none."], "caution": "The crystal's structure or ground state is in some doubt; see the notes after the results.", "values": {"filled_shells": null, "shares_of_the_band_edges_percent": null}, "structure": {"cell": {"a": 8.536, "b": 8.427, "c": 9.419, "alpha": 103.2, "beta": 97.06, "gamma": 100.38}, "sites": [["Co", "1a", 0, 0, 0], ["C", "2i", 0.064, 0.6576, 0.7929], ["C", "2i", 0.1292, 0.5259, 0.8139], ["C", "2i", 0.1751, 0.7212, 0.0223], ["C", "2i", 0.2568, 0.1542, 0.2764], ["C", "2i", 0.2797, 0.4686, 0.0416], ["C", "2i", 0.3761, 0.1082, 0.087], ["C", "2i", 0.4376, 0.5513, 0.4854], ["C", "2i", 0.4634, 0.5231, 0.0696], ["C", "2i", 0.4894, 0.2628, 0.4839], ["C", "2i", 0.4951, 0.1646, 0.2093], ["O", "2i", 0.0312, 0.1885, 0.5117], ["O", "2i", 0.078, 0.0914, 0.82], ["O", "2i", 0.1659, 0.8321, 0.3642], ["O", "2i", 0.2154, 0.9207, 0.6037], ["N", "2i", 0.093, 0.7794, 0.9243], ["N", "2i", 0.1161, 0.8547, 0.4859], ["N", "2i", 0.1991, 0.5687, 0.9608], ["N", "2i", 0.2277, 0.102, 0.1302], ["N", "2i", 0.4164, 0.1925, 0.3287], ["H", "2i", 0.0005, 0.6726, 0.6922], ["H", "2i", -0.0021, 0.1308, 0.761], ["H", "2i", 0.1265, 0.0217, 0.7464], ["H", "2i", 0.1293, 0.4075, 0.7398], ["H", "2i", 0.1674, 0.1614, 0.3479], ["H", "2i", 0.2172, 0.7834, 0.1377], ["H", "2i", 0.2396, 0.339, 0.9778], ["H", "2i", 0.2337, 0.4792, 0.1458], ["H", "2i", 0.3428, 0.533, 0.5525], ["H", "2i", 0.3773, 0.508, 0.3698], ["H", "2i", 0.3872, 0.0717, 0.972], ["H", "2i", 0.3749, 0.8129, 0.7769], ["H", "2i", 0.3932, 0.2406, 0.5482], ["H", "2i", 0.4192, 0.8055, 0.4886], ["H", "2i", 0.4892, 0.5371, 0.8482], ["H", "2i", 0.4994, 0.6582, 0.1187]], "relaxed_in": "r²SCAN+rVV10", "starting_structure": "a measured one from the Crystallography Open Database"}, "ground_state": {"method": "r²SCAN+rVV10", "program": "our DFT code", "energy_above_hull_meV_per_atom": 274, "magnetic_order": "ferromagnetic", "kind_of_order_is_decided_in_this_method": false}, "notes_on_the_results": {"notes": ["A run for this analysis departs from the ground state's: a moment differs by 2.00 μB and the gap between the same k-points is 1.08 eV in place of 1.84. So one of the two isn't converged, or they are in different states. For that reason its figures, which follow, don't count as the crystal's values. Filled states per atom, of the shells that this analysis covers, with their centre, and in brackets their mean energies around the 10% and the 90% mark: Co 3d, 7.5 electrons at −0.81 eV (−3.91 to −0.07); C 2p, 2.8 electrons at −6.40 eV (−10.48 to −2.28); O 2p, 4.6 electrons at −5.07 eV (−9.71 to −2.46); N 2p, 2.9 electrons at −6.58 eV (−10.80 to −3.10); H 1s, 0.6 electrons at −7.23 eV (−10.86 to −4.50). Energies are from the valence-band top, and states are counted down to −12 eV. A shell may have gaps between its marks, and a little weight in a distant band can pull either one far out.", "A run for this analysis departs from the ground state's: a moment differs by 2.00 μB and the gap between the same k-points is 1.08 eV in place of 1.84. So one of the two isn't converged, or they are in different states. For that reason its figures, which follow, don't count as the crystal's values. States within 0.3 eV of the valence-band top: 84% Co 3d, 7% O 2p, 4% N 2p, 2% C 2p, 1% H 1s and 3% in other orbitals. The highest filled state itself is 72% Co 3d, 14% O 2p, 7% N 2p, 1% C 2p, 1% H 1s and 6% in other orbitals. States within 0.3 eV of the conduction-band bottom: 70% Co 3d, 16% N 2p, 2% C 2p, 1% O 2p, 1% H 1s and 10% in other orbitals. The lowest empty state itself is 70% Co 3d, 16% N 2p, 2% C 2p, 1% O 2p, 1% H 1s and 10% in other orbitals. The analysis covers only Co 3d, C 2p, O 2p, N 2p and H 1s, so any other shell, such as the s of Co, counts among the other orbitals, however large its part. The other spin's edge lies 0.23 eV below the top and 0.81 eV above the bottom. The top and the bottom have the same spin.", "The remaining notes are on the crystal's structure and ground state.", "Its volume ends 6% smaller than in the measured structure from which it began. The calculation leaves out thermal and zero-point expansion.", "The magnetic order is undecided, since the lowest states are too close to rank with confidence. The spins lie 8.4 Å or more apart and hardly couple, so they would be paramagnetic at all but the lowest temperatures.", "With one of its ions in another spin state, the crystal lies lower than in the state to which the values belong."]}, "run_times": {"this_property": ["Our DFT code, r²SCAN+rVV10 single point with density of states, 2 runs (71 atoms, 294-point k-mesh for the density of states, spin-polarised): 20 min (3×3×3 k-mesh) and 24 min (4×4×4 k-mesh) on 16 vCPUs (AMD EPYC)."]}}